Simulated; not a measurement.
{"material": "amorphous SiO₂/largely crystalline HfO₂ with an oxide layer of 50% Dy and 50% Ta", "family": "dipole layers between amorphous silica and largely crystalline hafnia", "design": {"dopant": "Ta", "codopant": "Dy", "share": 50}, "added_cations_1e14_per_cm2": {"Dy": 3.63, "Ta": 3.63}, "method": "Learned potentials made this structure. NEP89 quenched the two films, and PET-MAD relaxed them, and then, with every mass set to 25 u, melted the middle of the stack at 5000 K, held it at 3200 K for 4.5 ps, cooled it to 1400 K in 9 ps and then to 100 K, and relaxed it. r²SCAN in our DFT code at 500 eV (PAW, Γ point, dipole correction) then relaxed it for up to 12 steps, towards 0.12 eV/Å. Atoms tagged 0 stayed where the potentials put them, and those tagged 2 moved as one body. The undoped stacks' and crystalline oxides' values were calculated beforehand in our DFT code, with the same PAW files. A threshold shift is the vacuum step of a blank, which is the same stack with a layer of HfO₂, less this stack's. The learned potential is poor for open 4f shells, so it melted Y in place of Dy, and only the DFT relaxation tells the two apart. There Dy is trivalent, with its 4f electrons held in the core, so their levels are left out of the gap.", "check_against_measurements": "This method missed its check: for six elements, differences between mean shifts were 0.32 V off, where 0.25 was allowed and predicting no change gives 0.44. That supports a large change's direction, and not its size. The other quantities are unchecked. Measured with Dy alone, in other stacks: about −0.25 V from a 1 nm cap, of which an unknown share reached the interface (Van Elshocht et al., Journal of Vacuum Science and Technology B 27, 209, 2009).", "limits": "There is no silicon channel, gate metal or fixed charge, and the layer was put at the interface by hand. The potentials have no explicit long-range electrostatics. PET-MAD's energies favour large dipoles more than r²SCAN's do, so it probably exaggerates differences between layers. The slab's free faces can set its gap. The melt's height is fixed by an assumed volume for each oxide, which the added thickness mostly repeats.", "note": "This is one small glass. Its step scatters from glass to glass by 0.6 to 1.2 V, depending on the layer, so only the mean of many is a prediction. A state's shares are as our DFT code divides it among the atoms, and another division would give other shares.", "caution": "Some of these results are doubtful; see the notes after them.", "zero_of_the_shifts": "The blank only adds HfO₂ to HfO₂, which should shift nothing, yet its vacuum step lies 0.26 ± 0.05 V from that of the stack with no layer, for an unknown cause. So the zero of these shifts is unsure by about that much, and those from the blank were mostly more negative than the measured ones. This layer's mean shift is negative from the blank and positive from the stack with no layer, so the calculation doesn't show which way it moves a threshold.", "threshold_shift_of_all_cells_V": {"mean": -0.116, "standard_error": 0.074, "cells": 128, "mean_from_the_stack_with_no_layer": 0.149}, "r2SCAN": {"vacuum_step_hafnia_less_silica_eV": -1.76, "slab_gap_eV": 3.66, "highest_filled_state_shares": {"O": 0.95, "Si": 0.03, "Hf": 0.0, "Dy": 0.01, "Ta": 0.01}, "lowest_empty_state_shares": {"O": 0.48, "Si": 0.0, "Hf": 0.51, "Dy": 0.0, "Ta": 0.01}, "threshold_shift_V": 0.395, "largest_force_left_eV_per_angstrom": 0.695, "dopants": {"Dy": {"effective_coordination_number": 5.19, "oxygen_bond_angstrom": 2.263, "share_of_its_oxygens_on_Si": 0.35, "share_of_its_oxygens_on_Hf": 0.55}, "Ta": {"effective_coordination_number": 4.48, "oxygen_bond_angstrom": 1.912, "share_of_its_oxygens_on_Si": 0.24, "share_of_its_oxygens_on_Hf": 0.47}}, "Si_O_Si_bridges": 42, "oxygens_on_one_Si": 12, "O_O_bonds": 0}, "structure_from_the_learned_potentials": {"cell_angstrom": [10.5, 10.5, 30.0], "elements": "O O O O O Si Si O Si Si Si Si O O O O O O Si O O O Si O Si Si O Si Si O O O O O O Si O O O O Si O O O O Si Si Si O O O Si Si Si O O O O O O O Si O O O Si O O Si Si O O Hf O O O Hf Hf O O O O Hf O O Hf O O Hf O Hf O O O Hf O O O O O Hf Hf O O O O O O O Hf O O O O O O O Hf Hf Hf Hf O O O O O Hf O O Hf Hf O O Hf Hf O O Hf Hf O Hf Hf O O O O Dy Dy Ta Ta O Dy O O O Ta O O O O O O Ta O O O Dy O", "tags": "000111011101001011000011101100111010001100010100101011000010011110001111122112112121112111222211122221122222211211121122211122222212112112111221111111111111111111111111", "positions_angstrom": [[0.65, 7.372, 8.885], [7.923, 1.244, 9.114], [8.606, 9.774, 6.101], [10.413, 3.536, 12.353], [4.887, 8.527, 11.413], [8.007, 6.517, 10.271], [7.054, 9.508, 6.544], [7.028, 6.555, 11.56], [8.324, 2.762, 9.44], [6.725, 5.896, 13.043], [3.577, 5.791, 7.476], [4.034, 1.332, 17.499], [9.646, 9.429, 8.409], [1.666, 3.479, 5.549], [8.963, 7.803, 10.376], [0.365, 2.667, 7.647], [0.475, 7.123, 15.062], [2.622, 7.172, 10.936], [6.63, 6.561, 7.279], [2.725, 1.775, 7.171], [2.504, 6.864, 6.877], [7.392, 6.573, 8.724], [3.258, 8.479, 11.646], [10.042, 0.282, 15.962], [6.795, 3.065, 12.206], [6.426, 0.661, 8.851], [5.685, 0.392, 10.274], [10.172, 4.231, 10.889], [10.016, 9.482, 6.841], [9.395, 3.806, 5.776], [9.835, 2.916, 9.989], [8.921, 5.204, 10.555], [4.823, 0.172, 12.919], [0.58, 0.2, 6.658], [7.092, 1.835, 13.235], [1.262, 1.297, 7.66], [8.175, 3.65, 8.089], [7.003, 2.709, 5.85], [7.322, 3.072, 10.691], [0.935, 1.909, 14.195], [0.353, 3.848, 6.5], [1.536, 0.612, 9.089], [5.041, 6.431, 7.568], [2.879, 9.825, 10.797], [3.737, 4.37, 6.73], [4.234, 4.382, 12.539], [5.783, 1.675, 6.159], [3.136, 2.977, 6.165], [7.343, 4.354, 13.032], [4.432, 2.27, 5.432], [2.742, 8.646, 13.144], [7.929, 3.869, 6.503], [2.437, 5.67, 10.42], [1.497, 0.088, 10.596], [6.676, 9.743, 8.117], [6.801, 7.912, 6.374], [5.627, 1.62, 7.794], [6.175, 0.134, 5.718], [3.329, 4.676, 11.282], [0.434, 5.36, 7.117], [0.163, 8.031, 6.424], [10.179, 8.493, 9.609], [0.343, 9.451, 10.722], [5.195, 3.158, 12.128], [1.319, 1.311, 11.639], [0.928, 6.899, 7.33], [2.892, 5.455, 8.908], [7.207, 5.324, 6.392], [5.541, 10.004, 11.653], [0.304, 1.985, 12.701], [0.936, 5.119, 10.532], [3.308, 3.843, 13.742], [0.886, 5.866, 16.582], [1.505, 0.157, 22.555], [10.25, 8.262, 24.565], [6.729, 1.107, 20.936], [8.157, 5.302, 20.446], [3.253, 1.573, 23.038], [6.894, 3.76, 17.214], [8.878, 9.281, 19.591], [6.754, 0.204, 24.51], [1.263, 5.078, 18.632], [10.251, 6.822, 23.041], [1.207, 9.481, 19.444], [8.662, 6.32, 18.77], [8.426, 0.648, 19.998], [5.001, 7.936, 22.751], [10.405, 6.682, 20.812], [1.528, 0.715, 20.375], [2.889, 5.783, 16.152], [5.002, 9.41, 24.14], [8.513, 5.408, 22.556], [3.252, 0.204, 24.511], [8.499, 7.934, 22.754], [5.648, 3.693, 18.696], [3.374, 1.116, 20.945], [9.711, 5.004, 16.414], [6.748, 8.262, 24.568], [5.002, 2.688, 22.748], [6.753, 5.453, 24.51], [5.002, 4.159, 24.139], [0.924, 4.756, 20.605], [7.276, 6.533, 14.402], [10.255, 5.453, 24.515], [3.252, 5.455, 24.513], [3.253, 8.264, 24.566], [8.513, 0.156, 22.556], [1.504, 5.407, 22.556], [10.254, 0.202, 24.513], [3.531, 3.888, 15.641], [0.021, 2.192, 17.777], [8.502, 2.685, 22.753], [3.689, 7.672, 17.935], [7.9, 0.939, 18.16], [4.152, 10.222, 17.041], [1.501, 7.935, 22.754], [6.26, 7.35, 17.393], [2.434, 9.221, 17.8], [3.25, 6.824, 23.04], [6.75, 6.824, 23.041], [1.502, 9.409, 24.141], [1.738, 2.945, 20.165], [6.248, 9.353, 19.225], [4.454, 1.908, 15.91], [5.007, 0.161, 22.555], [10.254, 3.012, 24.562], [8.502, 9.408, 24.14], [6.75, 3.014, 24.564], [1.505, 2.685, 22.751], [1.504, 4.158, 24.14], [9.995, 7.788, 19.142], [3.254, 3.013, 24.565], [6.914, 3.862, 20.158], [5.384, 7.489, 19.45], [6.751, 1.575, 23.04], [6.727, 6.787, 20.852], [4.618, 8.036, 15.205], [8.505, 4.159, 24.14], [5.057, 0.061, 20.408], [5.122, 1.486, 18.734], [1.681, 3.113, 18.199], [10.253, 1.572, 23.039], [5.003, 5.409, 22.554], [9.722, 4.027, 20.553], [10.188, 1.281, 20.845], [8.824, 2.688, 15.245], [7.26, 9.586, 17.283], [6.759, 2.304, 15.494], [10.363, 8.803, 15.559], [8.093, 0.04, 13.486], [3.686, 3.176, 17.749], [3.671, 9.901, 14.543], [9.316, 9.157, 14.025], [0.887, 7.658, 17.651], [4.081, 8.76, 20.335], [4.608, 6.762, 16.457], [2.48, 1.004, 18.237], [1.745, 9.454, 15.933], [9.478, 1.036, 12.682], [9.002, 8.283, 16.796], [4.942, 5.527, 18.84], [5.232, 5.018, 15.813], [10.403, 2.096, 15.854], [7.125, 9.727, 12.151], [7.176, 0.122, 15.207], [1.517, 3.592, 16.156], [7.798, 5.825, 16.436], [5.093, 5.675, 13.015]]}, "structure_after_r2SCAN": {"cell_angstrom": [10.5, 10.5, 30.0], "elements": "O O O O O Si Si O Si Si Si Si O O O O O O Si O O O Si O Si Si O Si Si O O O O O O Si O O O O Si O O O O Si Si Si O O O Si Si Si O O O O O O O Si O O O Si O O Si Si O O Hf O O O Hf Hf O O O O Hf O O Hf O O Hf O Hf O O O Hf O O O O O Hf Hf O O O O O O O Hf O O O O O O O Hf Hf Hf Hf O O O O O Hf O O Hf Hf O O Hf Hf O O Hf Hf O Hf Hf O O O O Dy Dy Ta Ta O Dy O O O Ta O O O O O O Ta O O O Dy O", "tags": "000111011101001011000011101100111010001100010100101011000010011110001111122112112121112111222211122221122222211211121122211122222212112112111221111111111111111111111111", "positions_angstrom": [[0.65, 7.372, 8.885], [7.923, 1.244, 9.114], [8.606, 9.774, 6.101], [10.605, 3.469, 12.343], [4.894, 8.54, 11.513], [8.003, 6.487, 10.278], [7.054, 9.508, 6.544], [6.948, 6.514, 11.521], [8.336, 2.762, 9.411], [6.506, 5.904, 12.978], [3.577, 5.791, 7.476], [4.144, 1.175, 17.176], [9.646, 9.429, 8.409], [1.666, 3.479, 5.549], [8.954, 7.778, 10.382], [0.365, 2.667, 7.647], [0.613, 7.147, 14.79], [2.728, 7.029, 11.033], [6.63, 6.561, 7.279], [2.725, 1.775, 7.171], [2.504, 6.864, 6.877], [7.392, 6.573, 8.724], [3.257, 8.44, 11.585], [9.816, 0.201, 15.943], [6.781, 3.102, 12.06], [6.426, 0.661, 8.851], [5.659, 0.395, 10.25], [10.195, 4.213, 10.925], [10.016, 9.482, 6.841], [9.395, 3.806, 5.776], [9.818, 2.905, 10.028], [8.919, 5.196, 10.687], [4.837, 0.312, 12.837], [0.58, 0.2, 6.658], [7.257, 1.878, 12.98], [1.262, 1.297, 7.66], [8.175, 3.65, 8.089], [7.003, 2.709, 5.85], [7.274, 3.22, 10.556], [1.056, 1.742, 14.229], [0.353, 3.848, 6.5], [1.536, 0.612, 9.089], [5.041, 6.431, 7.568], [2.91, 9.654, 10.553], [3.737, 4.37, 6.73], [4.126, 4.207, 12.406], [5.783, 1.675, 6.159], [3.136, 2.977, 6.165], [7.165, 4.349, 13.083], [4.432, 2.27, 5.432], [2.587, 8.82, 12.978], [7.929, 3.869, 6.503], [2.414, 5.598, 10.41], [1.557, 0.006, 10.557], [6.676, 9.743, 8.117], [6.801, 7.912, 6.374], [5.627, 1.62, 7.794], [6.175, 0.134, 5.718], [3.178, 4.431, 11.173], [0.434, 5.36, 7.117], [0.163, 8.031, 6.424], [10.166, 8.48, 9.606], [0.358, 9.424, 10.718], [5.188, 3.079, 11.982], [1.506, 1.191, 11.674], [0.928, 6.899, 7.33], [2.892, 5.455, 8.908], [7.207, 5.324, 6.392], [5.548, 10.034, 11.64], [0.471, 1.907, 12.697], [0.882, 5.164, 10.483], [3.284, 3.603, 13.627], [0.975, 5.86, 16.327], [1.149, 0.305, 22.271], [9.893, 8.41, 24.281], [6.401, 1.382, 20.703], [7.825, 5.491, 20.165], [2.896, 1.722, 22.755], [7.133, 3.831, 16.931], [8.891, 9.408, 19.13], [6.397, 0.352, 24.226], [1.129, 5.172, 18.416], [9.894, 6.97, 22.758], [1.136, 9.6, 19.124], [8.467, 6.509, 18.54], [8.066, 0.602, 19.868], [4.644, 8.085, 22.468], [10.157, 6.813, 20.524], [1.161, 0.863, 20.019], [2.994, 5.898, 15.724], [4.645, 9.558, 23.856], [8.156, 5.556, 22.272], [2.895, 0.352, 24.227], [8.142, 8.082, 22.47], [5.712, 3.83, 18.229], [3.022, 1.204, 20.645], [9.696, 5.284, 16.15], [6.391, 8.411, 24.284], [4.645, 2.836, 22.464], [6.397, 5.601, 24.227], [4.645, 4.308, 23.855], [0.585, 4.84, 20.342], [6.87, 6.612, 14.374], [9.898, 5.601, 24.231], [2.895, 5.603, 24.229], [2.896, 8.412, 24.282], [8.156, 0.305, 22.272], [1.148, 5.555, 22.272], [9.897, 0.35, 24.229], [3.537, 3.969, 15.498], [0.209, 2.052, 17.746], [8.146, 2.833, 22.469], [3.788, 7.567, 17.513], [7.85, 1.181, 18.095], [4.238, 10.133, 16.726], [1.145, 8.083, 22.471], [6.31, 7.883, 16.967], [2.535, 9.157, 17.681], [2.894, 6.972, 22.756], [6.393, 6.972, 22.758], [1.146, 9.558, 23.857], [1.476, 3.068, 19.963], [6.34, 9.641, 19.234], [4.542, 2.061, 15.846], [4.65, 0.309, 22.271], [9.897, 3.161, 24.279], [8.146, 9.556, 23.857], [6.394, 3.162, 24.28], [1.148, 2.833, 22.467], [1.148, 4.307, 23.856], [9.955, 7.878, 18.764], [2.898, 3.161, 24.281], [6.566, 4.062, 19.948], [5.474, 7.803, 18.93], [6.394, 1.723, 22.756], [6.42, 6.994, 20.567], [4.532, 8.12, 14.788], [8.149, 4.307, 23.856], [4.794, 0.329, 20.126], [5.064, 1.62, 18.432], [1.818, 3.228, 18.046], [9.897, 1.72, 22.755], [4.646, 5.558, 22.27], [9.368, 4.167, 20.254], [9.855, 1.335, 20.618], [8.998, 2.714, 15.185], [7.62, 9.852, 17.02], [6.849, 2.632, 15.13], [10.498, 8.766, 15.381], [8.155, 0.066, 13.379], [3.693, 3.767, 17.665], [3.582, 10.024, 14.364], [9.344, 9.158, 13.92], [1.022, 7.659, 17.415], [3.87, 9.089, 19.498], [4.788, 6.83, 15.984], [2.603, 1.17, 17.808], [1.726, 9.591, 15.81], [9.628, 1.003, 12.66], [9.158, 8.214, 16.645], [5.596, 5.83, 18.118], [5.293, 4.92, 15.545], [10.453, 1.934, 15.845], [7.139, 9.748, 12.083], [7.22, 0.379, 15.041], [1.486, 3.693, 16.052], [7.767, 5.965, 16.421], [4.906, 5.578, 12.822]]}, "notes_on_the_results": {"known_limit": "Where our DFT code holds a lanthanide's 4f shell in the core, it uses pslibrary's PAW files with an added f projector. That projector was set by agreement with VASP, so a repeat in VASP isn't wholly independent. "}, "run_times": ["melt and quench of 2 cells with the learned potential PET-MAD, 64 runs (168 atoms): 2,017 to 6,355 s each on 4 vCPUs (AMD EPYC, Intel Xeon).", "r²SCAN relaxation in our DFT code, 128 runs (168 atoms): 111 to 1,017 s each on 16 vCPUs (AMD EPYC, Intel Xeon).", "HSE06 single point in our DFT code, 4 runs (168 atoms): 610 to 1,222 s each on 16 vCPUs (AMD EPYC, Intel Xeon)."]}